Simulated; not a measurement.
{"formula": "Nb3V8Sn", "space_group": "P3m1", "property": "optical response and colour of a metal", "method": {"name": "r²SCAN", "program": "dft", "known_error": "In our tests on 21 metals, its reflectance near 633 nm missed the measured one by 4 percentage points in the median, but by 19 to 28 in copper, TiN and AuAl₂, and in an earlier test by 38 in VN."}, "notes": ["The spectrum is that of independent particles, without local fields or spin–orbit coupling. The free electrons' damping isn't calculated, but taken as 0.1 eV. The transitions between bands are smeared by 0.1 eV, and their lifetimes, which would smooth peaks and dips, are left out.", "A reflectance is a flat surface's at normal incidence, and the colour is that of its mirror reflection in daylight. They and ε are means over polarisations. The film is free-standing and has that mean ε, and the sunlight is AM1.5G. The sphere is far smaller than the wavelength, and a value for a range is a mean over photon energy.", "The lowest plasmon is taken as the first energy at which ε₁ rises through zero with an ε₂ under 2, or under 5 if that zero is sharp. The strongest peak of energy loss can lie far higher. Over 8 eV ε₁ often grazes zero, so the plasmon can be many eV wide, and another zero could have counted. Its energy hasn't been tested against measurement."], "structure": {"cell": {"a": 5.034, "c": 8.303}, "sites": [["Nb", "1a", 0, 0, 0], ["Nb", "1a", 0, 0, 0.3697], ["Nb", "1b", "1/3", "2/3", 0.4909], ["V", "1c", "2/3", "1/3", 0.4343], ["V", "1c", "2/3", "1/3", 0.9391], ["V", "3d", 0.4988, 0.5012, 0.1856], ["V", "3d", 0.8361, 0.1639, 0.6769], ["Sn", "1b", "1/3", "2/3", 0.8683]], "relaxed_in": "r²SCAN", "starting_structure": "a calculated one from the Alexandria database"}, "values": {"unscreened_plasma_energy_of_free_electrons_eV": 2.49, "least_unscreened_plasma_energy_over_polarisations_eV": 1.5, "polarisation_of_plasmon_and_onset": "across c", "lowest_plasmon_eV": 10.95, "interband_onset_eV": null, "reflectance_percent": {"450 nm": 58, "550 nm": 59, "633 nm": 61, "650 nm": 61}, "permittivity_at_633_nm": {"ε1": -0.56, "ε2": 30}, "interband_ε2": {"0.5 eV": 116, "0.75 eV": 66, "1 eV": 53, "1.25 eV": 46, "1.5 eV": 36, "2 eV": 29, "3 eV": 21, "5 eV": 12}, "plasmonic_quality_−ε1/ε2_at_633_nm": 0.02, "colour_CIELAB": {"L*": 81, "a*": 0, "b*": 0, "C*": 1}, "sunlight_absorbed_by_an_opaque_piece_percent": 37, "daylight_through_a_10_nm_film_percent": 15, "width_of_hyperbolic_range_eV": 0.0, "absorption_of_a_small_sphere_in_water_um2_per_um3": {"400 to 700 nm": 10, "700 to 1350 nm": 3.6}, "mean_interband_ε2_from_800_to_2500_nm": 58}, "ground_state": {"method": "r²SCAN", "program": "dft", "energy_above_hull_meV_per_atom": 53, "magnetic_order": "none"}, "notes_on_the_results": {"notes": ["The free electrons' plasma energy is 2.49 eV (2.9 across c and 1.5 along c). The plasmon is given for light polarised across c, where the crystal conducts best. That polarisation's ε₁ first rises through zero at 1.15 eV, but with an ε₂ of 48 that is too damped to count as a plasmon. The lowest zero that is sharp, or has little loss, is the plasmon at 10.95 eV.", "For light polarised across c, the ε₂ of the transitions between bands is already over 1 at 0.3 eV, the lowest energy that is looked at, so no onset is given. A clear window, in which it stays under 1 just above the plasmon, is looked for only where the plasmon lies under 5 eV.", "At 633 nm, by axis, ε is −2.1 + 31i across c and 2.5 + 30i along c. Depending on the polarisation, it reflects 61% across c and 59% along c, a contrast of 3 points by the unrounded values.", "The absorption of a small sphere of it in water has no strong, clear peak between 0.5 and 5 eV, but rises to 38 μm² per μm³ by 5 eV. The sphere's plasmon needs ε₁ near −3.5 and a small ε₂.", "From 1.79 eV to 2.61 eV, ε₁ is negative for one polarisation and positive for another, and that is the widest of several such stretches. But to count as hyperbolic it has to be larger in size than ε₂ in both, and no such range is 0.05 eV wide. Within that stretch it comes nearest at 2.00 eV, where ε is −2.2 + 29i across c and 2.7 + 29i along c."]}, "run_times": {"this_property": ["r²SCAN single point with independent-particle optics (12 atoms, 450 k-points, 191 bands, k·p interpolation between the k-points): 2.4 min on 4 vCPUs (AMD EPYC)."]}}